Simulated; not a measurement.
{"material": "amorphous Si₇₀Y₃₀ oxynitride with 36% N", "family": "silicate glasses and oxynitrides", "design": {"base": "Si", "second": "Y", "second_percent": 30, "third": null, "third_percent": 0, "fourth": null, "fourth_percent": 0, "nitrogen": 36}, "nominal_atomic_percent": {"N": 21.98, "O": 39.08, "Si": 27.26, "Y": 11.68}, "method": "The learned potential PET-MAD-S 1.6 cooled 6 melts of about 99 atoms (starting temperature 4000 to 4300 K) at 87 to 95 K/ps, with its pressure corrected to DFT's, to 45% of their starting temperature, and then to 300 K in a few ps. r²SCAN+rVV10 then relaxed each glass's atoms and volume at 0 K. Springs kept the hot anions from pairing. So fast a quench leaves more disorder than a real glass has, and the composition may really crystallise or unmix. VASP then calculated the cells in r²SCAN+rVV10 at one k-point, without spin. A cell counts as relaxed if no force is over 0.15 eV/Å. A learned potential proposes how the ions follow a strain or a field, and directions in which it slides are pinned. That can leave one cell's modulus a fifth too high. The moduli are Voigt's averages, an upper bound. Neighbours are counted within 1.32 times the cation's usual distance to its three nearest anions, and their means are over the cations. The mean bond length averages each kind of bond's median. The formation energy is from the elements' crystals and molecules, whose runs had their own cutoff and k-meshes, with no correction. The electrons' responses are plain r²SCAN's. The spectrum is of independent electrons on a finer mesh, with the empty bands raised by HSE06's shift. Tauc's line is fitted where α is 30,000 to 200,000 per cm, and no gap is given where it ends well below the cells' lowest transitions. The index is at 633 nm, from ε∞ in a finite field, with that spectrum's dispersion.", "check_against_measurements": {"summary": "Against measurements on dense films and bulk glasses of oxides and oxynitrides, this method's mean error, and its root-mean-square error in a change, were: density 1% low and 5% (45 cases); Young's modulus 18% low and 21% (29 cases); index 1% high and 3% (34 cases); dielectric constant κ 3% low and 37% (76 cases); Tauc gap 13% low and 23% (31 cases, and 1 with no value). Over amorphous materials of all sorts, they were 1% high and 2% for 50 bond lengths, and 1% high and 13% for 53 coordination numbers. No formation energy or thermal conductivity was compared.", "properties": {"density": {"bar": "met", "least_change_taken_as_resolved": "12%"}, "Young's modulus": {"bar": "missed, with an error in a change of 21% (23% among films), against a bar of 11% and 64% for predicting no change", "least_change_taken_as_resolved": "26%"}, "refractive index": {"bar": "missed, with an error in a change of 4.1% among films, against a bar of 3.5% and 19% for predicting no change", "least_change_taken_as_resolved": "7%"}, "dielectric constant κ": {"bar": "missed, with an error in a change of 37% (45% among films), against a bar of 15% and 90% for predicting no change", "least_change_taken_as_resolved": "45%"}, "Tauc gap": {"bar": "missed, with an error in a change of 23%, against a bar of 9% and 39% for predicting no change", "least_change_taken_as_resolved": "26%"}, "mean bond length": {"bar": "missed, with an error in a change of 2.7% among films, against a bar of 2% and 22% for predicting no change", "least_change_taken_as_resolved": "4%"}, "mean coordination number": {"bar": "missed, with an error in a change of 13% (15% among films), against a bar of 10% and 69% for predicting no change", "least_change_taken_as_resolved": "17%"}}}, "density_g_per_cm3": {"mean": 3.584, "standard_error": 0.028, "cells": 6}, "youngs_modulus_gpa": {"mean": 120.927, "standard_error": 2.827, "cells": 6}, "refractive_index": {"mean": 1.856, "standard_error": 0.007, "cells": 4}, "static_dielectric_constant": {"mean": 9.96, "standard_error": 0.269, "cells": 4}, "tauc_gap_ev": {"mean": 4.85, "standard_error": 0.148, "cells": 4}, "mean_coordination": {"mean": 4.714, "standard_error": 0.016, "cells": 6}, "mean_bond_length_angstrom": {"mean": 1.956, "standard_error": 0.003, "cells": 6}, "formation_energy_ev_per_atom": {"mean": -2.508, "standard_error": 0.006, "cells": 6}, "reuss_lower_bound_on_youngs_modulus_gpa": 114.345, "neighbours": {"N": {"Si": {"number": 2.3, "median_distance_angstrom": 1.714}, "Y": {"number": 1.062, "median_distance_angstrom": 2.414}}, "O": {"Si": {"number": 1.483, "median_distance_angstrom": 1.645}, "Y": {"number": 1.328, "median_distance_angstrom": 2.332}}, "Si": {"N": {"number": 1.857, "median_distance_angstrom": 1.714}, "O": {"number": 2.137, "median_distance_angstrom": 1.645}}, "Y": {"N": {"number": 1.971, "median_distance_angstrom": 2.414}, "O": {"number": 4.4, "median_distance_angstrom": 2.332}}}, "spectrum": {"note": "Near and below the gap it includes the defect states that so fast a quench leaves.", "photon_energy_ev": [3.9, 4.4, 4.9, 5.4, 5.9, 6.4, 6.9, 7.4, 7.9], "epsilon_2": [0.0, 0.013, 0.069, 0.201, 0.499, 1.049, 1.511, 2.037, 2.499]}, "notes_on_the_results": {"remarks": ["HSE06's highest filled and lowest empty levels at Γ, which may be a defect's, lie 4.32, 4.75, 4.37, 4.14 eV apart in the cells. It puts the six levels on each side of the gap 0.99 eV further apart, on average, than r²SCAN does.", "Tauc's line is fitted to the cells' mean r²SCAN spectrum of independent electrons, raised by that much, where α is 30,000 to 200,000 cm⁻¹. α first reaches 10,000 cm⁻¹ at 4.95 eV and 100,000 cm⁻¹ at 6.10 eV.", "The cells' own indices are 1.855, 1.860, 1.836, 1.871, and those cells' mean density is 3.566 g/cm³."]}, "run_times": ["melt and quench on the learned potential PET-MAD-S 1.6 (with VASP's single points, to correct its pressure), 6 runs (95 to 100 atoms): 6,658 to 11,149 s each on 4 vCPUs (AMD EPYC).", "r²SCAN+rVV10 relaxation in VASP, 6 runs (95 to 100 atoms): 367 to 557 s each on 16 vCPUs (AMD EPYC).", "r²SCAN response to a field in VASP, 4 runs (98 to 100 atoms): 1,432 to 2,066 s each on 16 vCPUs (AMD EPYC).", "r²SCAN+rVV10 force constants in VASP, 4 runs (98 to 100 atoms): 407 to 1,090 s each on 16 vCPUs (AMD EPYC).", "r²SCAN+rVV10 elastic constants in VASP, 6 runs (95 to 100 atoms): 766 to 2,733 s each on 16 vCPUs (AMD EPYC).", "HSE06 levels in VASP, 4 runs (98 to 100 atoms): 116 to 203 s each on 16 vCPUs (AMD EPYC, Intel Xeon).", "r²SCAN optical spectrum in VASP, 4 runs (98 to 100 atoms): 545 to 874 s each on 16 vCPUs (AMD EPYC)."]}